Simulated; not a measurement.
{"material": "amorphous SiO₂/largely crystalline HfO₂ with an oxide layer of 75% Lu and 25% Ba", "family": "dipole layers between amorphous silica and largely crystalline hafnia", "design": {"dopant": "Lu", "codopant": "Ba", "share": 25}, "added_cations_1e14_per_cm2": {"Ba": 1.81, "Lu": 5.44}, "method": "Learned potentials made this structure. NEP89 quenched the two films, and PET-MAD relaxed them, and then, with every mass set to 25 u, melted the middle of the stack at 5000 K, held it at 3200 K for 4.5 ps, cooled it to 1400 K in 9 ps and then to 100 K, and relaxed it. r²SCAN at 500 eV (PAW, Γ point, dipole correction) then relaxed it for up to 12 steps, towards 0.12 eV/Å. Atoms tagged 0 stayed where the potentials put them, and those tagged 2 moved as one body. The undoped stacks' and crystalline oxides' values were calculated beforehand in the DFT code, with the same PAW files. A threshold shift is the vacuum step of a blank, which is the same stack with a layer of HfO₂, less this stack's.", "check_against_measurements": "This method missed its check: for six elements, differences between mean shifts were 0.32 V off, where 0.25 was allowed and predicting no change gives 0.44. That supports a large change's direction, and not its size. The other quantities are unchecked. No measured shift was compared for Ba. No measured shift was compared for Lu.", "limits": "There is no silicon channel, gate metal or fixed charge, and the layer was put at the interface by hand. The potentials have no explicit long-range electrostatics. PET-MAD's energies favour large dipoles more than r²SCAN's do, so it probably exaggerates differences between layers. The slab's free faces can set its gap. The melt's height is fixed by an assumed volume for each oxide, which the added thickness mostly repeats.", "note": "This is one small glass. Its step scatters from glass to glass by 0.6 to 1.2 V, depending on the layer, so only the mean of many is a prediction. A state's shares are as the DFT code divides it among the atoms, and another division would give other shares.", "zero_of_the_shifts": "The blank only adds HfO₂ to HfO₂, which should shift nothing, yet its vacuum step lies 0.26 ± 0.05 V from that of the stack with no layer, for an unknown cause. So the zero of these shifts is unsure by about that much, and those from the blank were mostly more negative than the measured ones.", "threshold_shift_of_all_cells_V": {"mean": -0.548, "standard_error": 0.073, "cells": 128, "mean_from_the_stack_with_no_layer": -0.284}, "r2SCAN": {"vacuum_step_hafnia_less_silica_eV": -1.878, "slab_gap_eV": 3.764, "highest_filled_state_shares": {"O": 0.9, "Si": 0.03, "Hf": 0.0, "Lu": 0.07, "Ba": 0.0}, "lowest_empty_state_shares": {"O": 0.4, "Si": 0.0, "Hf": 0.6, "Lu": 0.0, "Ba": 0.0}, "threshold_shift_V": 0.024, "largest_force_left_eV_per_angstrom": 0.114, "dopants": {"Ba": {"effective_coordination_number": 7.34, "oxygen_bond_angstrom": 2.85, "share_of_its_oxygens_on_Si": 0.89, "share_of_its_oxygens_on_Hf": 0.26}, "Lu": {"effective_coordination_number": 4.79, "oxygen_bond_angstrom": 2.174, "share_of_its_oxygens_on_Si": 0.85, "share_of_its_oxygens_on_Hf": 0.33}}, "Si_O_Si_bridges": 36, "oxygens_on_one_Si": 24, "O_O_bonds": 0}, "structure_from_the_learned_potentials": {"cell_angstrom": [10.5, 10.5, 29.0], "elements": "O O O O O O O O O O Si O O Si O Si O Si Si Si O O Si O Si Si O O O O O O O O O Si Si Si Si O O O O Si Si Si Si O O O O O O Si O Si Si Si O Si Si O O O Si O O O O O O O Hf O O Hf O O O Hf Hf O Hf O Hf Hf Hf Hf O Hf O O Hf O O O Hf Hf Hf O O O O O O O O O O O O Hf Hf O Hf Hf O O O Hf O O Hf O O O O O Hf O O O O O O Hf O O Hf O O O O Hf O Lu O Lu Lu Ba O O O O O Lu O Ba O O O Lu Lu", "tags": "0000001010011001100101110011100000010111111100110101001010111010101111111112112222111122112121221122222111122212112212111111212121221221221122221111111111111111111", "positions_angstrom": [[5.554, 1.892, 6.124], [6.562, 4.452, 5.615], [10.26, 9.547, 7.561], [0.335, 1.472, 8.68], [4.855, 10.169, 7.488], [3.696, 0.195, 5.147], [5.792, 3.889, 15.707], [0.95, 10.071, 5.234], [9.406, 8.166, 12.38], [6.982, 8.707, 7.589], [5.445, 3.518, 6.418], [0.486, 6.408, 17.893], [4.391, 2.173, 11.795], [2.313, 3.588, 6.051], [0.058, 5.784, 7.827], [3.518, 7.352, 9.55], [1.181, 5.282, 12.92], [0.138, 5.9, 6.212], [1.889, 1.726, 8.284], [9.022, 8.464, 15.529], [4.656, 7.613, 8.393], [2.253, 6.584, 8.919], [7.365, 3.748, 15.15], [7.794, 3.698, 9.662], [2.177, 0.62, 5.608], [10.296, 10.442, 8.89], [6.529, 7.068, 18.017], [1.881, 2.944, 11.786], [7.747, 10.467, 11.655], [8.821, 9.131, 5.53], [3.919, 3.954, 5.96], [5.776, 3.847, 8.008], [0.394, 7.495, 5.862], [2.238, 0.575, 7.216], [6.264, 9.827, 5.348], [5.626, 10.398, 15.121], [7.304, 8.705, 5.976], [2.977, 1.882, 11.173], [0.756, 6.049, 9.259], [6.141, 7.339, 12.226], [8.072, 8.218, 10.209], [6.3, 5.753, 9.943], [4.041, 6.522, 10.834], [0.75, 4.123, 11.747], [7.601, 5.665, 6.058], [6.919, 4.729, 8.812], [7.644, 9.793, 10.194], [3.089, 8.868, 9.995], [7.612, 5.646, 7.68], [5.656, 4.812, 12.311], [9.173, 5.46, 5.611], [1.724, 8.608, 12.277], [2.057, 3.175, 7.599], [10.387, 9.056, 6.018], [0.639, 9.866, 10.161], [5.102, 0.3, 6.004], [5.556, 6.128, 11.34], [5.566, 8.991, 8.354], [0.825, 4.774, 10.264], [2.019, 9.503, 11.01], [9.134, 7.313, 11.02], [7.103, 7.134, 5.521], [7.168, 0.394, 14.866], [1.957, 2.213, 5.185], [1.97, 5.034, 14.424], [1.336, 4.87, 5.701], [6.074, 9.7, 9.731], [10.464, 7.198, 10.073], [8.712, 5.873, 11.528], [7.178, 3.091, 13.68], [2.872, 1.754, 9.558], [8.74, 0.111, 9.311], [4.565, 4.135, 17.367], [2.218, 9.22, 16.243], [8.324, 6.513, 20.129], [1.178, 7.095, 22.32], [0.875, 4.451, 15.422], [9.28, 4.405, 18.391], [8.177, 5.729, 23.796], [9.928, 4.43, 23.425], [4.68, 1.846, 22.323], [4.68, 5.726, 23.792], [10.28, 5.602, 19.684], [5.226, 9.589, 19.281], [2.615, 0.698, 16.322], [9.84, 0.315, 19.722], [6.426, 9.678, 23.422], [6.43, 4.433, 23.423], [5.562, 9.487, 16.492], [6.783, 8.98, 17.947], [6.426, 8.206, 22.03], [1.228, 6.878, 20.313], [1.177, 1.844, 22.324], [2.854, 7.925, 18.61], [1.176, 8.535, 23.845], [8.176, 0.477, 23.8], [2.799, 9.598, 19.681], [6.221, 0.713, 19.78], [9.926, 9.68, 23.423], [2.929, 2.956, 22.039], [9.928, 2.956, 22.037], [8.175, 8.536, 23.842], [4.681, 3.286, 23.849], [7.688, 7.904, 14.873], [4.375, 1.025, 15.193], [1.512, 4.378, 19.58], [4.07, 4.248, 19.359], [4.674, 0.477, 23.795], [9.928, 8.206, 22.033], [2.928, 8.207, 22.033], [8.651, 9.272, 16.904], [8.177, 7.094, 22.318], [2.943, 5.974, 19.582], [1.065, 1.729, 20.218], [4.677, 7.094, 22.318], [2.929, 4.43, 23.425], [8.13, 1.896, 20.184], [1.178, 5.725, 23.793], [7.962, 9.873, 19.453], [6.498, 5.889, 19.618], [6.57, 1.45, 17.984], [3.186, 2.738, 17.369], [1.927, 7.357, 16.826], [2.743, 0.563, 18.398], [8.178, 3.287, 23.85], [0.846, 9.558, 19.675], [9.925, 5.677, 21.837], [0.899, 1.199, 15.607], [8.178, 1.843, 22.325], [4.504, 1.737, 20.214], [1.177, 3.284, 23.853], [2.92, 0.428, 21.838], [3.451, 5.818, 17.309], [2.928, 5.679, 21.839], [9.923, 0.428, 21.84], [2.71, 2.594, 19.406], [4.677, 8.534, 23.846], [6.425, 0.428, 21.839], [8.051, 2.769, 18.294], [6.486, 4.241, 18.444], [1.175, 0.476, 23.797], [6.429, 5.678, 21.835], [6.43, 2.957, 22.036], [2.926, 9.681, 23.423], [8.346, 2.869, 16.169], [0.563, 7.595, 13.553], [10.202, 7.306, 15.644], [7.86, 4.056, 11.697], [7.197, 8.978, 13.071], [5.325, 6.842, 14.803], [5.294, 9.349, 13.933], [2.4, 0.435, 11.684], [4.738, 6.761, 20.221], [9.57, 1.351, 18.021], [8.022, 5.203, 15.17], [9.748, 5.206, 16.405], [9.88, 3.374, 12.124], [10.17, 0.786, 12.484], [2.234, 6.638, 14.86], [9.78, 9.574, 14.578], [3.38, 4.304, 14.333], [4.939, 3.106, 13.54], [9.278, 0.801, 15.97]]}, "structure_after_r2SCAN": {"cell_angstrom": [10.5, 10.5, 29.0], "elements": "O O O O O O O O O O Si O O Si O Si O Si Si Si O O Si O Si Si O O O O O O O O O Si Si Si Si O O O O Si Si Si Si O O O O O O Si O Si Si Si O Si Si O O O Si O O O O O O O Hf O O Hf O O O Hf Hf O Hf O Hf Hf Hf Hf O Hf O O Hf O O O Hf Hf Hf O O O O O O O O O O O O Hf Hf O Hf Hf O O O Hf O O Hf O O O O O Hf O O O O O O Hf O O Hf O O O O Hf O Lu O Lu Lu Ba O O O O O Lu O Ba O O O Lu Lu", "tags": "0000001010011001100101110011100000010111111100110101001010111010101111111112112222111122112121221122222111122212112212111111212121221221221122221111111111111111111", "positions_angstrom": [[5.554, 1.892, 6.124], [6.562, 4.452, 5.615], [10.26, 9.547, 7.561], [0.335, 1.472, 8.68], [4.855, 10.169, 7.488], [3.696, 0.195, 5.147], [5.623, 3.526, 15.652], [0.95, 10.071, 5.234], [9.348, 7.98, 12.374], [6.982, 8.707, 7.589], [5.445, 3.518, 6.418], [0.272, 6.001, 17.857], [4.43, 1.982, 11.724], [2.313, 3.588, 6.051], [0.058, 5.784, 7.827], [3.524, 7.294, 9.534], [1.152, 5.13, 12.837], [0.138, 5.9, 6.212], [1.889, 1.726, 8.284], [8.868, 8.103, 15.542], [4.656, 7.613, 8.393], [2.301, 6.465, 8.902], [7.201, 3.442, 15.13], [7.783, 3.668, 9.637], [2.177, 0.62, 5.608], [10.296, 10.442, 8.89], [6.266, 6.643, 17.956], [1.932, 2.851, 11.759], [7.812, 10.317, 11.689], [8.821, 9.131, 5.53], [3.919, 3.954, 5.96], [5.776, 3.847, 8.008], [0.394, 7.495, 5.862], [2.238, 0.575, 7.216], [6.264, 9.827, 5.348], [5.412, 10.074, 15.125], [7.304, 8.705, 5.976], [2.988, 1.758, 11.135], [0.796, 5.963, 9.245], [6.192, 7.234, 12.205], [8.16, 8.146, 10.109], [6.276, 5.744, 9.906], [4.038, 6.484, 10.841], [0.759, 3.984, 11.657], [7.601, 5.665, 6.058], [6.919, 4.729, 8.812], [7.688, 9.711, 10.195], [3.03, 8.772, 10.016], [7.612, 5.646, 7.68], [5.609, 4.731, 12.257], [9.173, 5.46, 5.611], [1.62, 8.583, 12.32], [2.057, 3.175, 7.599], [10.387, 9.056, 6.018], [0.606, 9.823, 10.164], [5.102, 0.3, 6.004], [5.557, 6.078, 11.31], [5.566, 8.991, 8.354], [0.838, 4.628, 10.179], [1.963, 9.416, 11.014], [9.142, 7.195, 10.968], [7.103, 7.134, 5.521], [6.958, 0.116, 14.939], [1.957, 2.213, 5.185], [1.864, 4.824, 14.351], [1.336, 4.87, 5.701], [6.106, 9.64, 9.75], [10.558, 7.091, 10.14], [8.701, 5.735, 11.396], [7.09, 2.862, 13.618], [2.892, 1.686, 9.532], [8.737, 0.099, 9.319], [4.286, 3.74, 17.264], [1.917, 8.894, 16.193], [8.025, 6.099, 20.088], [0.88, 6.637, 22.259], [0.742, 4.188, 15.286], [9.016, 4.026, 18.333], [7.88, 5.272, 23.735], [9.63, 3.972, 23.364], [4.382, 1.388, 22.262], [4.382, 5.269, 23.731], [10.008, 5.199, 19.63], [5.008, 9.175, 19.179], [2.338, 0.374, 16.262], [9.558, -0.104, 19.661], [6.128, 9.221, 23.361], [6.133, 3.976, 23.362], [5.393, 9.039, 16.416], [6.566, 8.544, 17.901], [6.128, 7.749, 21.969], [0.955, 6.46, 20.258], [0.879, 1.387, 22.263], [2.581, 7.558, 18.57], [0.879, 8.077, 23.784], [7.878, 0.019, 23.739], [2.496, 9.228, 19.643], [5.947, 0.313, 19.701], [9.628, 9.223, 23.362], [2.631, 2.498, 21.978], [9.63, 2.499, 21.976], [7.877, 8.078, 23.781], [4.383, 2.829, 23.788], [7.54, 7.573, 14.867], [4.129, 0.616, 15.278], [1.216, 3.954, 19.526], [3.781, 3.811, 19.259], [4.376, 0.019, 23.734], [9.63, 7.748, 21.972], [2.63, 7.75, 21.972], [8.485, 8.881, 16.928], [7.879, 6.637, 22.257], [2.654, 5.56, 19.479], [0.793, 1.288, 20.164], [4.379, 6.637, 22.257], [2.631, 3.972, 23.364], [7.844, 1.508, 20.13], [0.881, 5.268, 23.732], [7.694, 9.486, 19.418], [6.207, 5.476, 19.551], [6.296, 1.096, 17.923], [2.885, 2.352, 17.284], [1.679, 7.029, 16.788], [2.445, 0.169, 18.335], [7.881, 2.83, 23.789], [0.555, 9.136, 19.603], [9.627, 5.22, 21.776], [0.638, 0.886, 15.473], [7.88, 1.386, 22.264], [4.201, 1.29, 20.154], [0.879, 2.826, 23.792], [2.622, -0.029, 21.778], [3.18, 5.424, 17.285], [2.63, 5.222, 21.778], [9.626, -0.03, 21.779], [2.425, 2.184, 19.332], [4.379, 8.077, 23.785], [6.127, -0.029, 21.778], [7.787, 2.393, 18.255], [6.206, 3.838, 18.393], [0.877, 0.018, 23.736], [6.132, 5.221, 21.774], [6.133, 2.499, 21.975], [2.628, 9.224, 23.362], [8.163, 2.537, 16.132], [0.492, 7.468, 13.557], [10.073, 6.978, 15.638], [7.882, 3.915, 11.67], [7.194, 8.863, 13.13], [5.175, 6.624, 14.727], [5.176, 9.103, 13.857], [2.377, 0.347, 11.673], [4.438, 6.32, 20.158], [9.31, 0.975, 17.985], [7.85, 4.901, 15.184], [9.601, 4.816, 16.357], [9.899, 3.213, 12.04], [10.232, 0.657, 12.591], [2.124, 6.401, 14.826], [9.555, 9.252, 14.579], [3.283, 4.1, 14.324], [4.888, 3.064, 13.388], [9.008, 0.444, 15.947]]}, "run_times": ["melt and quench of 2 cells with the learned potential PET-MAD, 64 runs (163 atoms): 1,997 to 6,034 s each on 4 vCPUs (AMD EPYC, Intel Xeon).", "r²SCAN relaxation, 128 runs (163 atoms): 150 to 2,032 s each on 16 vCPUs (AMD EPYC, Intel Xeon).", "HSE06 single point, 4 runs (163 atoms): 460 to 1,134 s each on 16 vCPUs (AMD EPYC, Intel Xeon)."]}